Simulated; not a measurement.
{"formula": "CaNbO3", "space_group": "Imma", "property": "relaxed structure and formation energy", "method": {"name": "r²SCAN", "program": "dft", "known_error": "On oxides and halides in our tests, it missed measured formation enthalpies by 0.07 eV per atom and volumes by 1% on average. Its competing phases and elements may have used any of our builds. Put on one zero, their energies agreed within 0.13 meV per atom in nine of ten, but about one magnetic run in fifty ended in another state."}, "notes": ["A learned potential took the relaxation's first steps, and DFT finished it. No distortion of lower symmetry was looked for, except any that an order of spins or orbitals brings, so the crystal may be unstable against one.", "The hull is built from a list of measured and predicted phases of these elements, in the same method. Most of those were relaxed by a learned potential and then loosely by DFT, which in a few left the potential's cell as it was.", "In our tests the cohesive energies of 22 transition metals missed by 0.4 eV per atom on average, and a compound carries its elements' errors in proportion.", "The states at the Fermi level are averaged over about 0.1 eV.", "A label such as O1 counts that element's sites, in the structure's order.", "The formation energy is relative to fcc Ca, bcc Nb and O₂ molecules."], "structure": {"cell": {"a": 5.624, "b": 7.831, "c": 5.604}, "sites": [["Ca", "4e", 0, 0.25, 0.4807], ["Nb", "4a", 0, 0, 0], ["O", "4e", 0, 0.25, 0.9043], ["O", "8g", 0.25, 0.0526, 0.25]], "relaxed_in": "r²SCAN", "before_relaxation": {"source": "a calculated one from the Open Quantum Materials Database", "space_group": "Imma", "cell": {"a": 5.64, "b": 7.859, "c": 5.631}, "sites": [["Ca", "4e", 0, 0.25, 0.4793], ["Nb", "4a", 0, 0, 0], ["O", "4e", 0, 0.25, 0.8988], ["O", "8g", 0.25, 0.0556, 0.25]]}}, "values": {"formation_energy_eV_per_atom": -3.04, "energy_above_hull_meV_per_atom": 81, "cohesive_energy_eV_per_atom": 6.45, "band_gap_eV": 0.0, "states_at_fermi_level_per_eV_per_atom": 0.32, "unenhanced_sommerfeld_coefficient_mJ_per_K2_per_mol_of_atoms": 0.76, "density_g_per_cm3": 4.87, "volume_Å3_per_atom": 12.34, "magnetic_order": "none", "dimensions_of_bonding": 3, "is_polar": false, "nearest_neighbours_Å": {"Nb–O": 2.03, "Ca–O": 2.37}, "neighbours": {"Ca": "7 O (1 at 2.37, 4 at 2.46 and 2 at 2.88 Å) [5 more O at 3.14 to 3.23 Å]", "Nb": "6 O at 2.03 Å [NbO₆ octahedron]", "O1": "2 Nb at 2.03 Å (149° apart) and 3 Ca (1 at 2.37 and 2 at 2.88 Å)", "O2": "2 Nb at 2.03 Å (157° apart) and 2 Ca at 2.46 Å"}, "shortest_distances_of_other_pairs_Å": {"Ca–Nb": 3.33, "Ca–Ca": 3.82, "Nb–Nb": 3.92}, "lowest_mixture_of_other_formulas": [{"formula": "Ca4Nb2O9", "space_group": "P2_1/c", "share_of_atoms": 0.375, "formation_energy_eV_per_atom": -3.243, "structure_is_from": "the Materials Project"}, {"formula": "CaNb2O4", "space_group": "Pbcm", "share_of_atoms": 0.35, "formation_energy_eV_per_atom": -2.928, "structure_is_from": "the Materials Project"}, {"formula": "Ca2Nb2O7", "space_group": "P2_1", "share_of_atoms": 0.275, "formation_energy_eV_per_atom": -3.2, "structure_is_from": "the Materials Project"}], "energy_above_that_mixture_meV_per_atom": 81}, "notes_on_the_results": {"notes": ["Through its 7 O, Ca shares edges with 4 Ca and 6 Nb, and corners with 2 Ca and 2 Nb. Through its 6 O, Nb shares edges with 6 Ca, and corners with 2 Ca and 6 Nb (Nb–O–Nb 149 to 157°).", "Another structure of this formula, one from the Materials Project in space group Pnma, lies 19 meV per atom below the crystal. That structure has a formation energy of −3.060 eV per atom and 12.2 Å³ per atom, and is listed with 20 atoms in its primitive cell. On its own mesh of k-points, that structure's gap is zero in r²SCAN. The Materials Project or the COD lists a sample in that space group.", "No lower state came from starting with parallel or opposed spins. The first, coarse run had moments, which died in the relaxation."]}, "run_times": {"relaxation_and_ground_state": ["The learned potential PET-MAD, first guess at the structure, which DFT may not use (10 atoms): 15 s on 4 vCPUs (AMD EPYC).", "r²SCAN single point, 10 runs: from 3 s (10 atoms, 144 k-points, light settings) to 18 s (10 atoms, 144 k-points, spin-polarised, light settings) on 4 vCPUs, summing to 81 s.", "r²SCAN single point, 2 runs (20 atoms, 72 k-points, spin-polarised, light settings): 5 to 8 s each on 16 vCPUs (Intel Xeon).", "r²SCAN relaxation, 3 runs (10 atoms): from 9 s (9×9×9 k-mesh, 4 steps) to 27 s (300 k-points, spin-polarised, 6 steps) on 16 vCPUs (Intel Xeon), summing to 57 s.", "r²SCAN single point with band energies (10 atoms, 7×7×7 k-mesh, bands at 280 k-points): 7 s on 16 vCPUs (Intel Xeon).", "Together these used 27 vCPU-minutes."]}}